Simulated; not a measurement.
{"step": "HCOOH* → COOH* + H*", "covered_by": "CO*, 4 in the cell, or 3.9 a nm²", "face": "Ir(111)", "about": "Part of a network of reactions for the thermal atomic layer deposition of Ir on itself. The slab was cut from the crystal at rev-vdW-DF2's lattice (a = 3.859 Å), and is 11.1 Å thick, with its lowest 67% of atoms held. In rev-vdW-DF2's tests of this slab with Cl, CO and an adatom, a finer k-mesh than the energies' moved an energy of adsorption by up to 0.02 eV (1.0%), a wider cell (where the site was the same) by 0.05 eV (2.3%), and more held layers by 0.06 eV (2.9%), where the percentages are of those energies' mean size.", "method": "Plane-wave PAW DFT in our DFT code. rev-vdW-DF2 made the structures and vibrations, from starts that learned potentials proposed, and r²SCAN+rVV10, optB88-vdW and RPBE are single points on those structures. optB88-vdW is close kin to rev-vdW-DF2, so their agreement shows little. RPBE has no dispersion, so it binds large fragments too weakly, to the slab and to each other. A star marks what is adsorbed. Energies are electronic, with no zero-point energy unless they say so. PET-MAD ran with D3 dispersion. The slab is Ir96, with its lowest 64 atoms held, in a cell of 1.03 nm² by 27.5 Å, with a dipole correction. Its k-mesh is 2×2 shifted for structures and 3×3 shifted for energies, which are extrapolated from a Gaussian smearing of 0.2 eV. Each energy had a search for lower electronic states. rev-vdW-DF2's also tested for a magnet, and the other methods have spin only where it found one. In a bond or a structure the slab's atoms are marked (s) and the layer's (l), and z is from the slab's highest atom under the layer alone. Atoms count as bonded within 1.22 times the sum of their covalent radii plus 0.1 Å, and hollows of different stacking aren't told apart. Wavenumbers are with the slab held still, so by the reduced mass the stretch of a bond to one of its atoms is too low, by up to about half where that atom is much the lighter. The layer is held still too, so the stretch of a heavy atom's bond to one of its light atoms can be several times too low. The layer's copies are spectators, and whatever the equation names is added to them. Every structure has that same count, which stay whole on the slab but are arranged anew, and its energy is taken against the layer alone, as its own search arranged it, which needn't be the lowest way. What is added can squeeze the spectators into the rest of a small cell, which can cost more than on a wide face at this coverage. Only a metal atom that is added, bare or in a complex, may bond to spectators, and not if one of its ligands is their like. Any other bond to one counts as another species, and so as another step. Whether such a layer would form, or last at a process's temperature, isn't tested here. Each reactant and product is at its lowest found, in a cell of its own with the whole layer.", "the_layer_alone_in_rev-vdW-DF2": {"copies_by_their_bonds": {"C to 1 Ir": 4}}, "search": "The learned potential PET-MAD began 18 scans and 40 guesses with the bonds half made, tried tops in 80 further arrangements of the spectators, and refined the lowest. DFT tried 3 of its lowest paths, and a lower one may exist. Moves between sites, of the spectators too, are taken to be faster than the step.", "known_errors": ["Against 15 barriers of small molecules on Ru, Rh, Ir and NiAl, derived from measurements (three are those of functionals that match molecular beams, one of them RPBE), the mean absolute error was 0.41 eV (46% of the mean size) in rev-vdW-DF2, 0.50 (55%) in r²SCAN+rVV10, 0.35 (39%) in optB88-vdW and 0.16 (18%) in RPBE. On average rev-vdW-DF2 put the 7 from the gas 0.56 eV (77%) too low, the 5 splittings on the surface 0.29 eV (31%) too low and the 3 recombinations 0.28 eV (22%) too high. In rev-vdW-DF2, 29 differences between them of over 0.2 eV (0.87 on average) were 58% off, and 86% had the right sign. So rev-vdW-DF2 missed our pass mark (0.2 eV and 25%, with differences under 50% off and 85% right in sign). RPBE met it. Trends between faces are barely tested. No measured case had a halogen, a precursor or a large ligand, or was on Mo or a silicide.", "That check is of clean faces. Among spectators only two values were checked, water's binding among O on Ru and CO's barrier to burning among O on Rh (with 0.44 of a layer, against the measured 0.5), and the mean absolute error was 0.18 eV (20% of the mean size) in rev-vdW-DF2, 0.33 (37%) in r²SCAN+rVV10, 0.18 (21%) in optB88-vdW and 0.27 (30%) in RPBE. These are too few for a pass.", "A lower arrangement may exist. A fragment that is no step's reactant has seldom had such a start.", "Of 161 random states and tops on covered faces, a search twice as long from another seed found one lower by over 0.1 eV for 29 (18%), by 1.12 eV at most, and only a higher one for 25. It found one for 1 of the 2 that had none.", "In 14 random cases with no spin in the narrower cells, VASP's r²SCAN+rVV10 gave the saddles' heights over their two ends within 0.008 eV of this program's on average (1.0% of their mean size), and 0.04 eV at worst."], "outcome": "The top is a saddle that was converged on DFT's forces, with a negative curvature along its mode. DFT relaxations from its two sides gave the structures before and after it. Those could stop at 0.05 eV/Å, so either may be a shelf and no true minimum.", "top_above_the_reactants_eV": {"covered": {"rev-vdW-DF2": 0.77, "r²SCAN+rVV10": 0.75, "optB88-vdW": 0.85, "RPBE": 0.89, "range": "0.14 eV, 17% of their mean size (0.10 eV without RPBE)"}, "clean": {"rev-vdW-DF2": 0.65, "r²SCAN+rVV10": 0.65, "optB88-vdW": 0.7, "RPBE": 0.82}}, "top_above_the_free_molecule_eV": {"covered": {"rev-vdW-DF2": 0.1, "r²SCAN+rVV10": -0.18, "optB88-vdW": 0.14, "RPBE": 1.11, "range": "1.29 eV, 337% of their mean size (0.32 eV without RPBE)", "signs": "differ"}, "clean": {"rev-vdW-DF2": -0.09, "r²SCAN+rVV10": -0.31, "optB88-vdW": -0.05, "RPBE": 0.76}}, "top_above_the_products_eV": {"covered": {"rev-vdW-DF2": 1.24, "r²SCAN+rVV10": 1.39, "optB88-vdW": 1.24, "RPBE": 1.19, "range": "0.20 eV, 16% of their mean size (0.15 eV without RPBE)"}, "clean": {"rev-vdW-DF2": 1.35, "r²SCAN+rVV10": 1.52, "optB88-vdW": 1.34, "RPBE": 1.37}}, "reaction_energy_eV": {"covered": {"rev-vdW-DF2": -0.47, "r²SCAN+rVV10": -0.64, "optB88-vdW": -0.39, "RPBE": -0.3, "range": "0.34 eV, 76% of their mean size (0.25 eV without RPBE)", "signs": "agree"}, "clean": {"rev-vdW-DF2": -0.7, "r²SCAN+rVV10": -0.87, "optB88-vdW": -0.64, "RPBE": -0.56}}, "rise_of_the_top_from_the_clean_face_eV": {"rev-vdW-DF2": 0.19, "r²SCAN+rVV10": 0.13, "optB88-vdW": 0.2, "RPBE": 0.35, "range": "0.22 eV, 101% of their mean size (0.07 eV without RPBE)", "signs": "agree"}, "rates": {"about": "By transition-state theory, at kT/h over the highest in free energy of the top and the two sides, with no tunnelling, diffusion or count of equivalent paths. Where two fragments meet, a constant is per site, and is to be multiplied by both coverages. The adsorbate's atoms vibrate harmonically on a rigid slab, with imaginary modes and those under 50 cm⁻¹ raised to that, which understates the entropy of what is loosely bound. They leave out the layer's own vibrations and the entropy of its arrangements.", "°C": [200, 300, 400], "forward": {"rev-vdW-DF2_zero_point_change_to_the_top_eV": -0.08, "rev-vdW-DF2_prefactor_over_the_top_at_300_°C_per_s": "3.4e+12", "log10_rate_constant_per_s": {"rev-vdW-DF2": [5.1, 6.5, 7.4], "r²SCAN+rVV10": [5.3, 6.6, 7.5], "optB88-vdW": [4.3, 5.8, 6.8], "RPBE": [3.8, 5.4, 6.5], "range": [1.5, 1.2, 1.0], "range_without_RPBE": [1.0, 0.8, 0.7]}}, "backward": {"rev-vdW-DF2_zero_point_change_to_the_top_eV": 0.0, "rev-vdW-DF2_prefactor_over_the_top_at_300_°C_per_s": "1.2e+13", "log10_rate_constant_per_s": {"rev-vdW-DF2": [-0.2, 2.2, 3.8], "r²SCAN+rVV10": [-1.7, 0.9, 2.7], "optB88-vdW": [-0.1, 2.2, 3.8], "RPBE": [0.4, 2.6, 4.2], "range": [2.1, 1.7, 1.5], "range_without_RPBE": [1.6, 1.3, 1.1]}}, "from_the_gas": {"about": "Of an ideal gas that is trapped at every collision, and then either leaves or takes this step, on 15 sites a nm². It assumes a free way to where the path begins, which may be a ready hole in the layer, so the real chance may be orders of magnitude lower.", "collisions_per_site_and_s_at_10_Pa": [12000.0, 11000.0, 10000.0], "log10_chance_per_collision_if_the_way_in_is_free": {"rev-vdW-DF2": [-5.2, -5.0, -4.8], "r²SCAN+rVV10": [-2.2, -2.5, -2.7], "optB88-vdW": [-5.6, -5.3, -5.1], "RPBE": [-15.9, -13.8, -12.3], "range": [13.7, 11.3, 9.6], "range_without_RPBE": [3.4, 2.8, 2.4]}}}, "in_rev-vdW-DF2": {"apart": {"HCOOH*": "O to 1 Ir", "H*": "H to 1 Ir", "COOH*": "O to 1 Ir; C to 1 Ir"}, "along_the_path": {"before": {"eV_against_the_top_on_the_structures_mesh": -0.38, "parting_C2–H3_Å": 1.11, "bonded": "O to 1 Ir"}, "top": {"eV_against_the_top_on_the_structures_mesh": 0.0, "parting_C2–H3_Å": 1.19, "bonded": "O to 1 Ir; C to 1 Ir; H to 1 Ir"}, "after": {"eV_against_the_top_on_the_structures_mesh": -0.95, "parting_C2–H3_Å": 2.41, "bonded": "O to 1 Ir; C to 1 Ir; H to 3 Ir"}}, "at_the_top": {"bonds_to_the_slab_Å": {"O1–Ir(s)": [2.14], "C2–Ir(s)": [2.27], "H3–Ir(s)": [1.95]}, "own_bonds_Å": {"O1–C2": 1.27, "C2–H3": 1.19, "C2–O4": 1.33, "O4–H5": 0.98}, "bader_charge_e": -0.11, "bader_charges_e": {"O1": -1.03, "C2": 1.3, "H3": 0.07, "O4": -1.06, "H5": 0.6}, "work_function_eV": {"the_layer_alone": 5.99, "with_it": 5.75}, "wavenumbers_cm-1": "249i 71 143 155 198 294 604 654 784 1046 1143 1241 1449 2022 3483", "to_the_nearest_spectators_Å": ["H5–O(l) 2.00", "O1–C(l) 3.19", "H5–C(l) 4.29"], "structure_Å": "O1 0.00 0.00 1.87; C2 0.65 -1.09 1.96; H3 0.12 -2.11 1.63; O4 1.52 -1.20 2.95; H5 1.82 -2.14 3.05; Ir(s) -0.39 0.36 -0.20; Ir(s) 0.97 -1.96 -0.12; O(l) 2.01 -4.12 2.94; C(l) -3.17 0.35 1.84; C(l) 5.27 -4.38 1.83"}}, "notes": ["In RPBE the reactant lies above the free molecule at this structure, so barriers and rates from that state mean little there."], "doubts": ["The barrier to getting through the layer from the gas has no estimate here, and may be what limits this step."], "run_times": ["a search for a fragment's layers with the learned potential PET-MAD (136 atoms): 3,047 s on 16 vCPUs (AMD EPYC).", "anneals by molecular dynamics, and relaxations with a learned potential, and not DFT (104 atoms): 102 s on one shared H100.", "relaxations with a learned potential, and not DFT (104 atoms): 1 s on one shared H100.", "rev-vdW-DF2 relaxation of a slab in our DFT code, 5 runs (104 atoms): 62 to 162 s each on 16 vCPUs (AMD EPYC, Intel Xeon).", "rev-vdW-DF2 single point on a slab in our DFT code, with a search for lower electronic states, 3 runs (104 to 109 atoms): 61 to 809 s each on 16 vCPUs (AMD EPYC, Intel Xeon).", "a search for a fragment's poses with the learned potential PET-MAD (101 atoms): 772 s on 16 vCPUs (AMD EPYC).", "a search for a step's saddles with the learned potential PET-MAD, 2 runs (101 to 109 atoms): 1,424 to 2,247 s each on 16 vCPUs (AMD EPYC, Intel Xeon).", "a search for a fragment's poses among spectators with the learned potential PET-MAD (109 atoms): 335 s on 16 vCPUs (AMD EPYC).", "rev-vdW-DF2 search for a saddle and its ends in our DFT code, with the learned potential PET-MAD choosing the steps (109 atoms): 1,410 s on 16 vCPUs (Intel Xeon).", "r²SCAN+rVV10 single point on a slab in our DFT code, with a search for lower electronic states, 2 runs (104 to 109 atoms): 226 to 370 s each on 16 vCPUs (AMD EPYC, Intel Xeon).", "optB88-vdW single point on a slab in our DFT code, with a search for lower electronic states, 2 runs (104 to 109 atoms): 69 to 162 s each on 16 vCPUs (AMD EPYC, Intel Xeon).", "RPBE single point on a slab in our DFT code, with a search for lower electronic states, 2 runs (104 to 109 atoms): 55 to 62 s each on 16 vCPUs (AMD EPYC).", "rev-vdW-DF2 force constants of an adsorbate by finite differences in our DFT code (109 atoms): 1,458 s on 16 vCPUs (AMD EPYC)."]}